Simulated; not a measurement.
{"formula": "Ca2Pd6As2P3", "space_group": "I4/mmm", "property": "electric field gradients and quadrupole couplings", "method": {"name": "r²SCAN", "program": "dft", "known_error": "In our tests on 74 crystals, 83 quadrupole couplings of various elements lay typically 10% from the measured ones, and within 25% four times in five, though small ones can be far off."}, "notes": ["The gradients are for atoms at rest. Vzz is the tensor's principal value of largest size. A coupling is the size of eQVzz/h, for the isotope's tabulated quadrupole moment Q (Stone, IAEA, INDC(NDS)-0833, 2021). A site's number counts its element's sites in the structure's order."], "caution": "Some of these results are doubtful; see the notes after them.", "structure": {"cell": {"a": 4.157, "c": 25.778}, "sites": [["Ca", "4e", 0, 0, 0.1553], ["Pd", "4d", 0, 0.5, 0.25], ["Pd", "8g", 0, 0.5, 0.0534], ["As", "4e", 0, 0, 0.3904], ["P", "2a", 0, 0, 0], ["P", "4e", 0, 0, 0.301]], "relaxed_in": "r²SCAN", "starting_structure": "a calculated one, made by putting other elements into a structure from the Materials Project or the Crystallography Open Database and relaxing it with the learned potential PET-OMat"}, "values": {"sites": {"Ca": {"Vzz_1e21_V_per_m2": -0.31, "asymmetry": 0.0, "isotope": "43Ca", "quadrupole_coupling_size_MHz": 0.306, "highest_NQR_line_MHz": 0.065}, "Pd1": {"Vzz_1e21_V_per_m2": null}, "Pd2": {"Vzz_1e21_V_per_m2": null}, "As": {"Vzz_1e21_V_per_m2": 10.5, "asymmetry": 0.0, "Vzz_axis": "along c (towards a neighbouring P)", "isotope": "75As", "quadrupole_coupling_size_MHz": 79.2, "highest_NQR_line_MHz": 39.6}, "P1": {"Vzz_1e21_V_per_m2": 2.35, "asymmetry": 0.0}, "P2": {"Vzz_1e21_V_per_m2": 5.37, "asymmetry": 0.0}}}, "ground_state": {"method": "r²SCAN", "program": "dft", "energy_above_hull_meV_per_atom": 50, "magnetic_order": "none"}, "notes_on_the_results": {"notes": ["In 10²¹ V/m², Vzz comes out as +1.35 (asymmetry 0.00) at Pd1 and +3.42 (asymmetry 0.90) at Pd2. That isn't given as a value, since it's what is left of large parts that cancel, on which our codes have disagreed.", "By Löwdin's projections, As's p orbital along the axis of Vzz holds 1.03 electrons, and the two across it 1.31 each on average. These counts move charge from anions to cations, so they compare only between sites with like neighbours, and to about 0.03 electron. In our tests such counts followed large changes of a gradient, but not always those of about 10%.", "At Ca, P1 and P2, a coarser mesh of k-points may change the gradient by up to a quarter, or by 0.04 × 10²¹ V/m² where it is small.", "Where the asymmetry is near 1, Vzz's sign and axis say little."]}, "run_times": {"this_property": ["r²SCAN single point with electric field gradients (13 atoms, 1,125 k-points): 14 s on 16 vCPUs (AMD EPYC).", "r²SCAN single point with electric field gradients (13 atoms, 400 k-points): 28 s on 4 vCPUs (AMD EPYC).", "r²SCAN single point (13 atoms, 400 k-points): 35 s on 4 vCPUs (AMD EPYC).", "Together these used 7.9 vCPU-minutes."]}}